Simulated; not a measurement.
{"formula": "YbZnPb", "space_group": "P6_3mc", "property": "Seebeck coefficient against doping and temperature", "of": {"carriers": "holes"}, "method": {"name": "Boltzmann equation at a constant relaxation time, on HSE06's bands with spin–orbit coupling, as our own script fitted them to its levels and r²SCAN's", "program": "The DFT code and BoltzTraP2 26.3.1", "known_error": "In our tests on five undoped semimetals at 300 K, it had the wrong sign in two, and missed the measured coefficients by 8 to 79 μV/K, while it gave another, Fe₂VAl, a false gap of about 1 eV. In later tests with the DFT code on ScAs and WSi₂, whose bands overlap by over 1 eV, it had the right signs, and missed their small coefficients by up to 7 μV/K. Our only test on a doped crystal whose bands overlap by over 0.1 eV in r²SCAN was Cu₃SbSe₄, which is really a semiconductor, and there it missed measured coefficients by up to 370 μV/K."}, "notes": ["Each mass is that of one parabolic band with as many holes and the same conductivity or Seebeck coefficient. Those are of the holes alone, and count the undoped crystal's own among them. The Seebeck mass is null where no such band was found.", "The values without an axis are for grains of all orientations side by side.", "While one sign of carrier conducts, the coefficient depends on how the relaxation time changes with energy, and not on its length. The second set of values has scattering in proportion to the density of states, which in doped crystals missed measurements by more, nearly always falling short, and sometimes had the wrong sign. Among undoped semimetals it had the measured sign in CoSi, NbP, NbAs, TaAs and ScAs, but on r²SCAN's bands not in Fe₂VAl.", "Doping only moves the Fermi level in the static crystal's bands, which is crude at 10²¹ per cm³. Phonon drag and polarons are left out, and whether the crystal can be so doped or so heated isn't calculated.", "The remaining notes are on the crystal's structure and ground state.", "r²SCAN binds trivalent Yb too weakly, by about 0.6 eV for each Yb atom beyond its usual error, and divalent YbCl₂ by 0.4, in our tests against measurement. It also puts Yb's filled 4f levels too high, which narrows the gap of a compound of divalent Yb or closes it."], "caution": "Some of these results are doubtful; see the notes after them.", "values": {"seebeck_coefficient_microvolt_per_K": null}, "structure": {"cell": {"a": 4.711, "c": 7.506}, "sites": [["Yb", "2a", 0, 0, 0], ["Zn", "2b", "1/3", "2/3", 0.1854], ["Pb", "2b", "1/3", "2/3", 0.777]], "relaxed_in": "r²SCAN", "starting_structure": "a calculated one from the Materials Project"}, "ground_state": {"method": "r²SCAN", "program": "dft", "energy_above_hull_meV_per_atom": 0, "magnetic_order": "none"}, "notes_on_the_results": {"notes": ["The fit to HSE06's levels misses by more than our check allows. The interpolation misses further points by about 14 meV, which is more than our check allows. So the figures are only a guide, and aren't counted as this crystal's values.", "The bands are r²SCAN's, corrected by a fit to HSE06's own levels at 62 k-points. Near the edges the fit misses a point that is left out of it by about 54 meV, on average.", "The bands have an overlap of 0.89 eV, against an overlap of 0.44 eV in r²SCAN with spin–orbit coupling. A narrow gap or an overlap can change much with the method, and these results with it. HSE06 places f bands only roughly, so these results would be unreliable if the narrow f bands of Yb lay near a band edge, which this calculation doesn't tell.", "Within 0.3 eV of their top, the valence bands have maxima at a point near k = (0.05, 0.02, 0.04) (one valley, in one spin–orbit branch) and at a point near k = (0.05, 0, 0) (one valley, in one spin–orbit branch, 0.25 eV lower). Here k is in the reciprocal axes of the conventional cell. Near the valence band's top the fit misses one of HSE06's own levels by 140 meV, so a valley there may be only the fit's, and the holes' masses and coefficients may be well off. Near the conduction band's bottom the fit misses one of HSE06's own levels by 63 meV. Valleys with a barrier of under 15 meV between them count as one. Where the coupling parts the spins, a valley that is named for a point may lie beside it.", "BoltzTraP2 interpolated the bands from 645 k-points that symmetry leaves distinct, and misses further points in and around the overlap by about 14 meV.", "If the real crystal has a gap, even HSE06 may leave it too narrow or closed, since the structure was relaxed without one, which can move the bonds that set it.", "The undoped crystal's own electrons and holes change the coefficient by 10 μV/K or more up to 10²⁰ per cm³ at 300 K, up to 10²¹ at 600 K and up to 10²¹ at 900 K, and the second set's often at heavier doping and lower temperature too. Those values, of which some even have their sign reversed, hang on the overlap, and on giving electrons and holes the same relaxation time.", "The undoped values hang on the overlap, and the coefficient above all on the assumption that electrons and holes have the same relaxation time. At 300, 600 and 900 K the two sets disagree even in its sign, so the bands alone don't settle it.", "No doping that was calculated gives the coefficient the carriers' own sign, so they have no power factor.", "The remaining notes are on the crystal's structure and ground state.", "Learned potentials relaxed some other structures of this formula and put them higher, and DFT didn't calculate them, so one may still be lower.", "Spin–orbit coupling takes the ground state's density of states at the Fermi level from 0.25 to 0.83 per eV per atom. So large a change may come from a sharp peak, and is then unreliable."]}, "run_times": {"this_property": ["r²SCAN+SOC single point with band energies, 11 runs (6 atoms, 486 k-points): from 12 s (bands at 4 k-points) to 37 s (bands at 123 k-points) on 16 vCPUs (AMD EPYC), summing to 4.8 min.", "Gaussian-process model of a hybrid's correction to the bands, 5 runs: 2 to 5 s each on 4 vCPUs (AMD EPYC), summing to 14 s.", "HSE06+SOC single point with band energies, 4 runs (6 atoms, 48 k-points, light settings): from 6.8 min (bands at 12 k-points) to 9.7 min (bands at 18 k-points) on 16 vCPUs (AMD EPYC), summing to 31 min.", "BoltzTraP2, band interpolation and Boltzmann transport (6 atoms, 28 bands, 645 irreducible k-points): 34 s on 4 vCPUs (AMD EPYC).", "BoltzTraP2, band interpolation and search for valleys (6 atoms, 28 bands, 645 irreducible k-points): 21 s on 4 vCPUs (AMD EPYC).", "Together these used 9.7 vCPU-hours."]}}